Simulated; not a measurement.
{"formula": "YIrAl", "space_group": "Pnma", "property": "phonon spectrum", "method": {"name": "harmonic phonons by finite displacements in r²SCAN", "program": "The DFT code for the forces and phonopy 4.13 for the interpolation, with our own scripts for the force constants and sums", "known_error": "In our tests on crystals that r²SCAN makes metals without moments, the entropy at 298 K was typically 2% from the measured one and at worst 13% too low (13 crystals), the highest optical frequency at Γ, without any longitudinal shift, typically 4% and at worst 14% (14), and the zone's boundary wasn't tested."}, "notes": ["The force constants are from frozen waves at 10 distinct wavevectors, on a superlattice that is at least 15 Å across.", "The electrons are smeared by 0.15 eV, which weakens any anomaly that comes from the Fermi surface.", "The sums over the modes are given whether or not the crystal survives to each temperature, and leave out anharmonicity, thermal expansion and the electrons' part.", "The k-points can move a metal's low modes far: in our tests a denser mesh raised one by half in one metal, and made a large imaginary one real in another.", "An instability that the Fermi surface causes between the calculated wavevectors could be missed, as could a weak one to a uniform strain.", "The Debye temperature is that of a Debye spectrum with the same mean frequency, and can lie far from the usual one, which rests on the sound waves.", "The dispersion's lines are in the reciprocal axes of the conventional cell, and run from Γ up to the wave that doubles the primitive cell. A point with * is interpolated, which is least sure for the lowest branches, and can make a real mode imaginary.", "Wavevectors q are in the reciprocal axes of the conventional cell.", "The values leave out spin–orbit coupling."], "structure": {"cell": {"a": 6.872, "b": 4.218, "c": 7.904}, "sites": [["Y", "4c", 0.0313, 0.25, 0.1794], ["Ir", "4c", 0.27, 0.25, 0.8794], ["Al", "4c", 0.1386, 0.25, 0.5603]], "relaxed_in": "r²SCAN", "starting_structure": "a calculated one from the Materials Cloud three-dimensional crystals database, as copied in the data set Massive Atomic Diversity"}, "values": {"has_imaginary_modes": false, "highest_frequency_cm-1": 307, "optical_frequencies_at_gamma_cm-1": [64, 81, 91, 94, 94, 102, 110, 112, 121, 122, 126, 126, 130, 131, 136, 138, 154, 158, 163, 163, 180, 243, 253, 254, 258, 273, 276, 279, 286, 290, 295, 295, 301], "frequencies_at_zone_boundary_cm-1": {"q = (0, 0, 1/2)": [45, 45, 58, 58, 83, 83, 90, 90, 100, 100, 116, 116, 128, 128, 129, 129, 137, 137, 148, 148, 153, 153, 160, 160, 249, 249, 256, 256, 273, 273, 282, 282, 290, 290, 301, 301], "q = (1/2, 0, 0)": [49, 49, 51, 51, 80, 80, 98, 98, 99, 99, 116, 116, 122, 122, 129, 129, 138, 138, 146, 146, 150, 150, 169, 169, 248, 248, 254, 254, 276, 276, 279, 279, 286, 286, 303, 303], "q = (1/2, 1/2, 1/2)": [61, 61, 61, 61, 91, 91, 91, 91, 107, 107, 107, 107, 122, 122, 122, 122, 139, 139, 139, 139, 157, 157, 157, 157, 247, 247, 247, 247, 281, 281, 281, 281, 293, 293, 293, 293], "q = (1/2, 1/2, 0)": [65, 65, 65, 65, 86, 86, 86, 86, 104, 104, 104, 104, 122, 122, 122, 122, 143, 143, 143, 143, 152, 152, 152, 152, 246, 246, 246, 246, 276, 276, 276, 276, 300, 300, 300, 300], "q = (0, 1/2, 1/2)": [66, 66, 82, 82, 83, 83, 89, 89, 103, 103, 115, 115, 121, 121, 123, 123, 131, 131, 148, 148, 156, 156, 167, 167, 246, 246, 254, 254, 277, 277, 282, 282, 293, 293, 293, 293], "q = (1/2, 0, 1/2)": [68, 68, 73, 73, 75, 75, 77, 77, 98, 98, 107, 107, 130, 130, 134, 134, 140, 140, 146, 146, 156, 156, 158, 158, 251, 251, 254, 254, 275, 275, 278, 278, 289, 289, 303, 303], "q = (0, 1/2, 0)": [76, 76, 77, 77, 84, 84, 89, 89, 98, 98, 108, 108, 118, 118, 126, 126, 133, 133, 146, 146, 154, 154, 161, 161, 245, 245, 255, 255, 276, 276, 291, 291, 292, 292, 296, 296]}, "dispersion_cm-1": {"(ζ, 0, 0)": {"ζ = 0": [0, 0, 0, 64, 81, 91, 94, 94, 102, 110, 112, 121, 122, 126, 126, 130, 131, 136, 138, 154, 158, 163, 163, 180, 243, 253, 254, 258, 273, 276, 279, 286, 290, 295, 295, 301], "ζ = 1/4*": [25, 26, 50, 63, 77, 79, 93, 95, 102, 111, 115, 119, 119, 126, 128, 128, 134, 141, 143, 149, 155, 155, 162, 178, 245, 252, 253, 257, 274, 276, 280, 282, 287, 290, 301, 301], "ζ = 1/2": [49, 49, 51, 51, 80, 80, 98, 98, 99, 99, 116, 116, 122, 122, 129, 129, 138, 138, 146, 146, 150, 150, 169, 169, 248, 248, 254, 254, 276, 276, 279, 279, 286, 286, 303, 303]}, "(0, ζ, 0)": {"ζ = 0": [0, 0, 0, 64, 81, 91, 94, 94, 102, 110, 112, 121, 122, 126, 126, 130, 131, 136, 138, 154, 158, 163, 163, 180, 243, 253, 254, 258, 273, 276, 279, 286, 290, 295, 295, 301], "ζ = 1/4*": [38, 53, 66, 75, 81, 87, 89, 94, 101, 102, 112, 112, 119, 126, 127, 133, 135, 140, 144, 148, 156, 161, 164, 165, 246, 247, 252, 258, 271, 280, 286, 287, 287, 294, 294, 303], "ζ = 1/2": [76, 76, 77, 77, 84, 84, 89, 89, 98, 98, 108, 108, 118, 118, 126, 126, 133, 133, 146, 146, 154, 154, 161, 161, 245, 245, 255, 255, 276, 276, 291, 291, 292, 292, 296, 296]}, "(0, 0, ζ)": {"ζ = 0": [0, 0, 0, 64, 81, 91, 94, 94, 102, 110, 112, 121, 122, 126, 126, 130, 131, 136, 138, 154, 158, 163, 163, 180, 243, 253, 254, 258, 273, 276, 279, 286, 290, 295, 295, 301], "ζ = 1/4*": [23, 30, 46, 66, 74, 81, 96, 102, 103, 103, 108, 123, 124, 127, 128, 131, 133, 135, 140, 154, 155, 155, 164, 171, 245, 253, 253, 258, 272, 274, 281, 284, 290, 292, 297, 303], "ζ = 1/2": [45, 45, 58, 58, 83, 83, 90, 90, 100, 100, 116, 116, 128, 128, 129, 129, 137, 137, 148, 148, 153, 153, 160, 160, 249, 249, 256, 256, 273, 273, 282, 282, 290, 290, 301, 301]}}, "density_of_states": {"bin_width_cm-1": 20, "percent_of_modes": [0, 1, 4, 8, 11, 11, 15, 13, 4, 0, 0, 0, 11, 7, 13, 3]}, "mean_frequency_cm-1": 167, "mean_frequency_by_element_cm-1": {"Y": 141, "Ir": 97, "Al": 263}, "debye_temperature_of_the_mean_frequency_K": 320, "widest_gap_cm-1": 63, "branch_groups": [{"branches": 24, "range_cm-1": [0, 180], "kinetic_energy_percent": {"Ir": 49, "Y": 47}}, {"branches": 4, "range_cm-1": [243, 258], "kinetic_energy_percent": {"Al": 93}}, {"branches": 8, "range_cm-1": [271, 307], "kinetic_energy_percent": {"Al": 92}}], "zero_point_energy_meV_per_atom": 31.0, "vibrational_free_energy_meV_per_atom": {"50 K": 30, "100 K": 26, "200 K": 6, "298 K": -24, "600 K": -161, "1000 K": -402}, "vibrational_entropy_J_per_K_mol_atoms": {"50 K": 3.9, "100 K": 12.1, "200 K": 25.4, "298 K": 34.4, "600 K": 51.3, "1000 K": 63.9}, "isochoric_heat_capacity_J_per_K_mol_atoms": {"50 K": 7.9, "100 K": 15.9, "200 K": 21.7, "298 K": 23.4, "600 K": 24.5, "1000 K": 24.8}, "isochoric_specific_heat_at_298_K_J_per_g_K": 0.228, "mean_on_site_force_constant_N_per_m": {"Y": 114, "Ir": 120, "Al": 113}, "rms_displacement_along_one_axis_at_298_K_Å": {"Y": 0.081, "Ir": 0.079, "Al": 0.084}, "rms_displacement_along_one_axis_at_0_K_Å": {"Y": 0.039, "Ir": 0.032, "Al": 0.051}, "rms_displacement_by_axis_at_298_K_Å": {"Y": {"a": 0.081, "b": 0.084, "c": 0.078}, "Ir": {"a": 0.078, "b": 0.081, "c": 0.079}, "Al": {"a": 0.086, "b": 0.085, "c": 0.08}}}, "ground_state": {"method": "r²SCAN", "program": "dft", "energy_above_hull_meV_per_atom": 0, "magnetic_order": "none"}, "notes_on_the_results": {"notes": ["The zone's boundary is listed only where a wave doubles the cell. The softest mode there has 67% of its kinetic energy on Ir and 26% on Y, and moves the atoms mostly along a."]}, "run_times": {"this_property": ["r²SCAN single point, 69 runs: from 21 s (12 atoms, 512 k-points) to 5.5 min (48 atoms, 128 k-points) on 16 vCPUs (AMD EPYC), summing to 2.4 h.", "phonopy, phonon spectrum and thermal properties from given force constants (12 atoms): 2 s on 4 vCPUs (AMD EPYC).", "phonopy, phonon density of states from given force constants (12 atoms): 2 s on 4 vCPUs (AMD EPYC).", "phonopy, phonon dispersion from given force constants (12 atoms): 1 s on 4 vCPUs (AMD EPYC).", "Together these used 39 vCPU-hours."]}}